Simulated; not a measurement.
{"formula": "TaNbRu", "space_group": "P3m1", "property": "relaxed structure and formation energy", "method": {"name": "r²SCAN", "program": "dft", "known_error": "On alloys and other crystals with few anions or none in our tests, it missed measured formation enthalpies by 0.05 eV per atom and volumes by 1.5% on average. Its competing phases and elements may have used any of our builds. Put on one zero, their energies agreed within 0.13 meV per atom in nine of ten, but about one magnetic run in fifty ended in another state."}, "notes": ["A learned potential took the relaxation's first steps, and DFT finished it. No distortion of lower symmetry was looked for, except any that an order of spins or orbitals brings, so the crystal may be unstable against one.", "The values with spin–orbit coupling rest on a further run, with no atom moved. All the others leave it out.", "The hull is built from a list of measured and predicted phases of these elements, in the same method. Most of those were relaxed by a learned potential and then loosely by DFT, which in a few left the potential's cell as it was.", "In our tests the cohesive energies of 22 transition metals missed by 0.4 eV per atom on average, and a compound carries its elements' errors in proportion.", "The states at the Fermi level are averaged over about 0.1 eV.", "A label such as Ta1 counts that element's sites, in the structure's order.", "The formation energy is relative to bcc Ta, bcc Nb and hcp Ru.", "Our list of phases has no other structure of this formula, so none was compared."], "values": {"formation_energy_eV_per_atom": -0.347, "energy_above_hull_meV_per_atom": 0, "cohesive_energy_eV_per_atom": 7.24, "band_gap_eV": 0.0, "states_at_fermi_level_per_eV_per_atom": 0.36, "unenhanced_sommerfeld_coefficient_mJ_per_K2_per_mol_of_atoms": 0.85, "density_g_per_cm3": 12.74, "volume_Å3_per_atom": 16.29, "magnetic_order": "none", "formation_energy_with_spin_orbit_eV_per_atom": -0.353, "band_gap_with_spin_orbit_eV": 0.0, "states_at_fermi_level_with_spin_orbit_per_eV_per_atom": 0.36, "dimensions_of_bonding": 3, "is_polar": true, "nearest_neighbours_Å": {"Ta–Ru": 2.72, "Nb–Ru": 2.75, "Nb–Nb": 2.76}, "neighbours": {"Ta1": "6 Ru at 2.75 Å, 5 Nb (2 at 2.77 and 3 at 3.20 Å) and 3 Ta at 3.18 Å", "Ta2": "5 Ru (1 at 2.72, 3 at 2.77 and 1 at 2.83 Å), 6 Nb (3 at 2.77 and 3 at 3.20 Å) and 3 Ta at 3.18 Å", "Nb1": "3 Nb at 2.76 Å, 5 Ta at 2.77 Å and 6 Ru at 3.21 Å", "Nb2": "5 Ru (1 at 2.75, 3 at 2.78 and 1 at 2.80 Å), 3 Nb at 2.76 Å and 6 Ta at 3.20 Å", "Ru1": "5 Ta (1 at 2.72, 3 at 2.75 and 1 at 2.83 Å), 6 Nb (3 at 2.78 and 3 at 3.21 Å) and 3 Ru at 3.16 Å", "Ru2": "5 Nb (1 at 2.75, 1 at 2.80 and 3 at 3.21 Å), 6 Ta (3 at 2.75 and 3 at 2.77 Å) and 3 Ru at 3.16 Å"}, "lowest_mixture_of_other_formulas": [{"formula": "Ta3NbRu2", "space_group": "Cmmm", "share_of_atoms": 0.5, "formation_energy_eV_per_atom": -0.365, "structure_is_from": "Alexandria"}, {"formula": "Nb3Ru", "space_group": "P4/mmm", "share_of_atoms": 0.333, "formation_energy_eV_per_atom": -0.247, "structure_is_from": "OQMD"}, {"formula": "TaRu", "space_group": "P2/m", "share_of_atoms": 0.167, "formation_energy_eV_per_atom": -0.429, "structure_is_from": "our own calculations"}], "energy_above_that_mixture_meV_per_atom": -11}, "structure": {"cell": {"a": 4.511, "c": 5.547}, "sites": [["Ta", "1a", 0, 0, 0], ["Ta", "1b", "1/3", "2/3", 0.3287], ["Nb", "1a", 0, 0, 0.4997], ["Nb", "1c", "2/3", "1/3", 0.6648], ["Ru", "1b", "1/3", "2/3", 0.8386], ["Ru", "1c", "2/3", "1/3", 0.16]], "relaxed_in": "r²SCAN", "before_relaxation": {"source": "a calculated one from the Open Quantum Materials Database", "space_group": "P3m1", "cell": {"a": 4.533, "c": 5.577}, "sites": [["Ta", "1a", 0, 0, 0], ["Ta", "1b", "1/3", "2/3", 0.3295], ["Nb", "1a", 0, 0, 0.4998], ["Nb", "1c", "2/3", "1/3", 0.6643], ["Ru", "1b", "1/3", "2/3", 0.8382], ["Ru", "1c", "2/3", "1/3", 0.1615]]}}, "notes_on_the_results": {"notes": ["The relaxed crystal is itself among the listed phases, one from OQMD.", "No lower state came from starting with parallel spins."]}, "run_times": {"relaxation_and_ground_state": ["The learned potential PET-MAD, first guess at the structure, which DFT may not use (6 atoms): 17 s on 4 vCPUs (AMD EPYC).", "r²SCAN single point, 5 runs (6 atoms): from 9 s (100 k-points, spin-polarised) to 15 s (972 k-points) on 4 vCPUs (AMD EPYC), summing to 58 s.", "r²SCAN relaxation (6 atoms, 448 k-points, 7 steps): 20 s on 4 vCPUs (AMD EPYC).", "r²SCAN relaxation (6 atoms, 972 k-points, 5 steps): 12 s on 16 vCPUs (AMD EPYC).", "r²SCAN single point with band energies (6 atoms, 525 k-points, bands at 231 k-points): 23 s on 4 vCPUs (AMD EPYC).", "r²SCAN single point with density of states (6 atoms, 243 k-points, 1,944-point k-mesh for the density of states): 14 s on 4 vCPUs (AMD EPYC).", "r²SCAN+SOC single point with density of states (6 atoms, 243 k-points, 1,944-point k-mesh for the density of states): 18 s on 16 vCPUs (AMD EPYC).", "Together these used 17 vCPU-minutes."]}}